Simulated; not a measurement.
{"formula": "BaBi6O4(PO4)4", "space_group": "P-1", "property": "refractive index and optical absorption", "method": {"name": "r²SCAN by independent particles, moved to HSE06's gap, without excitons, local fields, phonons or spin–orbit coupling", "program": "dft", "known_error": "In our tests on 54 crystals with direct gaps over 1.2 eV, it missed the refractive index measured below the gap by 3% on average, while Abbe numbers were about a quarter too high, and absorption near the edge was often only half the measured."}, "notes": ["If p, d or f levels of Bi form a band edge, spin–orbit coupling mixes them, which can brighten a weak or forbidden transition, though not one that parity forbids.", "The onsets share the error of HSE06's gap. In our tests on 56 compounds of Tl, Pb or Bi, HSE06 without spin–orbit coupling missed the measured gap by 0.5 eV on average, and was usually too wide.", "Coordinates of k are in the reciprocal axes of the conventional cell.", "The remaining notes are on the crystal's structure and ground state.", "With spin–orbit coupling a gap in r²SCAN is usually too narrow, so it needn't be nearer the real one than the gap without."], "caution": "Some of these results are doubtful; see the notes after them.", "structure": {"cell": {"a": 7.075, "b": 7.676, "c": 9.205, "alpha": 107.59, "beta": 92.55, "gamma": 111.82}, "sites": [["Ba", "1a", 0, 0, 0], ["Bi", "2i", 0.2011, 0.6923, 0.6705], ["Bi", "2i", 0.3268, 0.1181, 0.5082], ["Bi", "2i", 0.4378, 0.7902, 0.0833], ["P", "2i", 0.0441, 0.2714, 0.7541], ["P", "2i", 0.3533, 0.408, 0.2632], ["O", "2i", 0.041, 0.7796, 0.4182], ["O", "2i", 0.1332, 0.8209, 0.1644], ["O", "2i", 0.1386, 0.2836, 0.2879], ["O", "2i", 0.1507, 0.5006, 0.8328], ["O", "2i", 0.1985, 0.1718, 0.7582], ["O", "2i", 0.3304, 0.902, 0.8994], ["O", "2i", 0.3634, 0.3384, 0.0897], ["O", "2i", 0.3925, 0.6314, 0.3204], ["O", "2i", 0.4411, 0.9676, 0.6326], ["O", "2i", 0.4828, 0.6243, 0.6434]], "relaxed_in": "r²SCAN", "starting_structure": "a measured one from the Crystallography Open Database"}, "values": {"refractive_index_at_long_wavelengths": 2.01, "electronic_permittivity": 4.04, "refractive_index_at_589_nm": 2.05, "refractive_index_at_589_nm_by_polarisation": {"at 32° from b": 2.02, "nearly perpendicular to the ab plane": 2.07, "at 53° from a": 2.07}, "birefringence_at_long_wavelengths": 0.049, "birefringence_at_589_nm": 0.054, "abbe_number": 32, "onset_of_direct_absorption_at_1_per_μm_eV": 5.01, "onset_above_band_gap_eV": 0.12, "onset_of_direct_absorption_at_10_per_μm_eV": 5.25, "direct_absorption_at_589_nm_per_μm": 0, "efficiency_of_an_ideal_solar_cell_0.5_μm_thick_by_direct_absorption_percent": 0.0}, "ground_state": {"method": "r²SCAN", "program": "dft", "energy_above_hull_meV_per_atom": 0, "magnetic_order": "none"}, "notes_on_the_results": {"notes": ["Every transition is moved up by 0.79 eV, which makes the least direct gap 5.01 eV, as in HSE06. The band gap in HSE06 is 4.88 eV, and without phonons nothing is absorbed between the two.", "The transition across r²SCAN's least direct gap, at a point near k = (0.49, 0.04, −0.03), is weak: its Kane energy 2|p|²/m is 0.92 eV, as a mean over polarisations. That is summed over the 2 transitions within about 0.03 eV of the lowest. The first transition at that point whose mean Kane energy is 1 eV or more lies 1.16 eV higher.", "The polarisations' onsets lie close together: their spread, from where one reaches 1 per μm to where all do, is 0.05 eV.", "Up to 12 eV, the mean ε₂, smoothed, has a peak of 6.2 at 7.8 eV.", "Spin–orbit coupling, which is left out, narrows the least direct gap by 0.56 eV, and may move the onsets by as much.", "The remaining notes are on the crystal's structure and ground state.", "Without spin–orbit coupling, a wide gap in r²SCAN of an oxide of Bi is typically within about 10% of the measured edge of absorption."]}, "run_times": {"this_property": ["HSE06 single point with band energies (31 atoms, 18 k-points, bands at 3 k-points): 34 s on 16 vCPUs (AMD EPYC).", "r²SCAN single point with independent-particle optics, 2 runs (31 atoms, 48 k-points): 22 s (1 k-point for the optics, 59 empty bands) and 7.8 min (98 empty bands) on 16 vCPUs (AMD EPYC).", "Together these used 2.3 vCPU-hours."]}}